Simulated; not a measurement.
{"formula": "NH4CH2NS2", "space_group": "Pca2_1", "property": "relaxed structure and formation energy", "method": {"name": "r²SCAN+rVV10", "program": "dft", "known_error": "On molecular and organic crystals with hydrogen in our tests, none with a Hubbard U, it put 14 formation energies 0.1 eV per atom below their measured enthalpies, and made volumes 5% too small, on average. Its competing phases and elements may have used any of our builds. Put on one zero, their energies agreed within 0.13 meV per atom in nine of ten, but about one magnetic run in fifty ended in another state."}, "notes": ["A learned potential took the relaxation's first steps, and DFT finished it. No distortion of lower symmetry was looked for, except any that an order of spins or orbitals brings, so the crystal may be unstable against one.", "The hull is built from a list of measured and predicted phases of these elements, in the same method. Most of those were relaxed by a learned potential and then loosely by DFT, which in a few left the potential's cell as it was.", "The formation energy leaves out zero-point energy, which matters with so much hydrogen, and in our tests those of compounds rich in N–H bonds lay 0.06 to 0.19 eV per atom below their measured enthalpies.", "The cohesive energy is relative to free atoms, and not to free molecules.", "A label such as H1 counts that element's sites, in the structure's order.", "The formation energy is relative to graphite, H₂ molecules, N₂ molecules and orthorhombic S₈.", "Another structure of this formula may hold other molecules, as an isomer does, and then isn't a form of the same compound.", "In a crystal of molecules, the gap in r²SCAN+rVV10 was typically 35 to 45% narrower than by G₀W₀ in our tests."], "structure": {"cell": {"a": 8.109, "b": 5.518, "c": 10.568}, "sites": [["C", "4a", 0.0868, 0.1336, 0], ["H", "4a", 0.1527, 0.5225, 0.3849], ["H", "4a", 0.1634, 0.5153, 0.2253], ["H", "4a", 0.1883, 0.38, 0.8121], ["H", "4a", 0.2063, 0.0583, 0.1661], ["H", "4a", 0.2011, 0.6863, 0.8122], ["H", "4a", 0.2443, 0.8557, 0.0445], ["N", "4a", 0.1858, 0.0071, 0.0754], ["N", "4a", 0.232, 0.5261, 0.3076], ["S", "4a", 0.0032, 0.3998, 0.0554], ["S", "4a", 0.0493, 0.0307, 0.8494]], "relaxed_in": "r²SCAN+rVV10", "before_relaxation": {"source": "a calculated one from the Materials Project", "space_group": "Pca2_1", "cell": {"a": 8.369, "b": 5.694, "c": 10.85}, "sites": [["C", "4a", 0.0869, 0.1337, 0], ["H", "4a", 0.1477, 0.5322, 0.3834], ["H", "4a", 0.1638, 0.5134, 0.227], ["H", "4a", 0.196, 0.3835, 0.8176], ["H", "4a", 0.1989, 0.0593, 0.1644], ["H", "4a", 0.2051, 0.683, 0.812], ["H", "4a", 0.2336, 0.8572, 0.0464], ["N", "4a", 0.1792, 0.0073, 0.0757], ["N", "4a", 0.228, 0.5281, 0.309], ["S", "4a", 0.004, 0.3909, 0.0539], ["S", "4a", 0.0576, 0.0379, 0.8515]]}}, "values": {"formation_energy_eV_per_atom": -0.269, "energy_above_hull_meV_per_atom": 28, "cohesive_energy_eV_per_atom": 3.68, "band_gap_eV": 2.89, "gap_is_direct": false, "least_direct_gap_eV": 2.92, "density_g_per_cm3": 1.55, "volume_Å3_per_atom": 10.75, "magnetic_order": "none", "dimensions_of_bonding": 0, "is_polar": true, "nearest_neighbours_Å": {"H–N": 1.01, "C–N": 1.33, "C–S": 1.72}, "neighbours": {"C": "1 N at 1.33 Å and 2 S at 1.72 Å", "H1": "1 N at 1.04 Å, facing 1 S at 2.24 Å (N–H···S 167°)", "H2, H3 and H5": "1 N at 1.03 to 1.04 Å, facing 1 S at 2.27 to 2.31 Å (N–H···S 167 to 173°)", "H4": "1 N at 1.01 Å, facing 1 S at 2.78 Å (N–H···S 140°)", "H6": "1 N at 1.01 Å, facing 1 S at 2.53 Å (N–H···S 146°)", "N1": "2 H at 1.01 Å (117° apart) and 1 C at 1.33 Å", "N2": "4 H (2 at 1.03 and 2 at 1.04 Å)", "S1 and S2": "1 C at 1.72 Å"}, "lowest_mixture_of_other_formulas": [{"formula": "(NH4)2S5", "space_group": "P2_1/c", "share_of_atoms": 0.455, "formation_energy_eV_per_atom": -0.3, "structure_is_from": "the Materials Project"}, {"formula": "(NH4)2S", "space_group": "Fm-3m", "share_of_atoms": 0.333, "formation_energy_eV_per_atom": -0.377, "structure_is_from": "OQMD"}, {"formula": "C3H6N6", "space_group": "P2_1/c", "share_of_atoms": 0.151, "formation_energy_eV_per_atom": -0.23}, {"formula": "C", "share_of_atoms": 0.061}], "energy_above_that_mixture_meV_per_atom": 28}, "notes_on_the_results": {"notes": ["The strongest bonds, judged by their lengths, form separate CH₂NS₂ and NH₄ groups, and the shortest contact between those is H–S at 2.24 Å. Between atoms other than H it is N–S at 3.27 Å.", "Another structure of this formula, one from the Materials Project in space group Cc, lies 8 meV per atom above the crystal.", "The relaxed crystal is itself among the listed phases, one from the Materials Project, and the Materials Project or the COD lists a sample in its space group.", "No moments survive from a start with parallel spins.", "The band gap is indirect, from a point near k = (0.4, 0.5, 0) to the zone-boundary point k = (0, 0.5, 0). The least direct gap lies at a point near k = (0.15, 0.5, 0). Here k is in the reciprocal axes of the conventional cell."]}, "run_times": {"relaxation_and_ground_state": ["The learned potential PET-MAD, first guess at the structure, which DFT may not use (44 atoms): 19 s on 4 vCPUs (AMD EPYC).", "r²SCAN+rVV10 single point (44 atoms, 24 k-points, spin-polarised): 18 s on 16 vCPUs (Intel Xeon).", "r²SCAN+rVV10 relaxation, 2 runs (44 atoms): 16 s (90 k-points, 2 steps) and 32 s (24 k-points, 10 steps) on 16 vCPUs.", "r²SCAN+rVV10 single point with band energies, 4 runs (44 atoms, 24 k-points): from 7 s (bands at 10 k-points) to 31 s (bands at 34 k-points) on 16 vCPUs, summing to 62 s.", "Together these used 35 vCPU-minutes."]}}